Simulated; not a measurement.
{"formula": "Ni2ZrSn", "space_group": "Fm-3m", "property": "formation and cohesive energy", "units": {"formation energy": "eV per atom", "cohesive energy": "eV per atom"}, "notes": ["The measured volume is a single paper's, mostly at room temperature, and other papers' can differ from it by 1 or 2%.", "These energies are for 0 K, without zero-point motion, and without spin–orbit coupling unless their method names it.", "The starting structure is a measured one from the Crystallography Open Database, with 4 atoms in the primitive cell.", "A method without structure_from relaxed the crystal itself. Its time sums all of its runs on this crystal, with any search of magnetic orders. A method with structure_from starts from that ground state, whose runs its time leaves out, and so does one with relaxed_again_from, which then relaxes the crystal by its own method. Runs on elements and free atoms, which many crystals share, are mostly left out too. Machines differ, so like runs' times can differ severalfold. K-points are counted before symmetry."], "notes_on_several_methods": [{"methods": ["r²SCAN", "r²SCAN+D3", "r²SCAN+D4", "r²SCAN, corrected for spin–orbit coupling"], "note": "r²SCAN puts grey tin, the reference for Sn, too far below white tin, so a metal's formation energy can be about 0.1 eV too high for each Sn atom."}, {"methods": ["B3LYP", "HSE06", "HSE06+D3", "HSEsol", "PBE0", "r²SCAN0", "r²SCANh", "HSE06, corrected for spin–orbit coupling"], "note": "Elemental Ni's magnetic order and energy are in doubt, since its d orbitals have several states. In our tests in HSE06, a ferromagnet of lower symmetry lay 0.05 eV per atom below the cubic one that was compared."}], "calculated": {"the local density approximation": [{"method": "LDA", "program": "our DFT code", "notes": ["Its PAW files were made for PBE, and in tests two programs' LDA formation energies typically differed by 0.01 eV per atom, and by 0.02 in oxides."], "values": {"formation energy": -0.563}, "volume_above_measured_percent": -5.0, "vCPU_hours": 0.021, "longest_run": "Our DFT code, LDA relaxation (4 atoms, 15×15×15 k-mesh, 3 steps): 4 s on 4 vCPUs (AMD EPYC)"}], "GGAs": [{"method": "BLYP", "program": "our DFT code", "values": {"formation energy": -0.387}, "volume_above_measured_percent": 6.7, "vCPU_hours": 0.027, "longest_run": "Our DFT code, BLYP relaxation (4 atoms, 15×15×15 k-mesh, 4 steps): 5 s on 4 vCPUs (AMD EPYC)"}, {"method": "PBE", "program": "our DFT code", "values": {"formation energy": -0.503}, "volume_above_measured_percent": 1.9, "vCPU_hours": 0.026, "longest_run": "Our DFT code, PBE relaxation (4 atoms, 15×15×15 k-mesh, 4 steps): 5 s on 4 vCPUs (AMD EPYC)"}, {"method": "PBEsol", "program": "our DFT code", "values": {"formation energy": -0.549}, "volume_above_measured_percent": -2.3, "vCPU_hours": 0.026, "longest_run": "Our DFT code, PBEsol relaxation (4 atoms, 15×15×15 k-mesh, 4 steps): 5 s on 4 vCPUs (AMD EPYC)"}, {"method": "revPBE", "program": "our DFT code", "values": {"formation energy": -0.483}, "volume_above_measured_percent": 3.6, "vCPU_hours": 0.027, "longest_run": "Our DFT code, revPBE relaxation (4 atoms, 15×15×15 k-mesh, 4 steps): 5 s on 4 vCPUs (AMD EPYC)"}, {"method": "RPBE", "program": "our DFT code", "values": {"formation energy": -0.474}, "volume_above_measured_percent": 4.3, "vCPU_hours": 0.024, "longest_run": "Our DFT code, RPBE relaxation (4 atoms, 15×15×15 k-mesh, 4 steps): 5 s on 4 vCPUs (AMD EPYC)"}], "GGAs with dispersion forces": [{"method": "BEEF-vdW", "program": "VASP 6.6.1", "values": {"formation energy": -0.501}, "volume_above_measured_percent": 3.0}, {"method": "optB86b-vdW", "program": "VASP 6.6.1", "values": {"formation energy": -0.537}, "volume_above_measured_percent": -0.4}, {"method": "optB88-vdW", "program": "VASP 6.6.1", "values": {"formation energy": -0.508}, "volume_above_measured_percent": 1.5}, {"method": "PBE+D3", "program": "our DFT code", "values": {"formation energy": -0.562}, "volume_above_measured_percent": -1.6, "vCPU_hours": 0.026, "longest_run": "Our DFT code, PBE+D3 relaxation (4 atoms, 15×15×15 k-mesh, 4 steps): 5 s on 4 vCPUs (AMD EPYC)"}, {"method": "rev-vdW-DF2", "program": "VASP 6.6.1", "values": {"formation energy": -0.536}, "volume_above_measured_percent": 0.0}, {"method": "revPBE+D3", "program": "our DFT code", "values": {"formation energy": -0.585}, "volume_above_measured_percent": -3.1, "vCPU_hours": 0.028, "longest_run": "Our DFT code, revPBE+D3 relaxation (4 atoms, 15×15×15 k-mesh, 4 steps): 6 s on 4 vCPUs (AMD EPYC)"}, {"method": "rVV10", "program": "VASP 6.6.1", "values": {"formation energy": -0.464}, "volume_above_measured_percent": 3.6}, {"method": "vdW-DF-cx", "program": "VASP 6.6.1", "values": {"formation energy": -0.552}, "volume_above_measured_percent": -1.7}, {"method": "vdW-DF2", "program": "VASP 6.6.1", "values": {"formation energy": -0.365}, "volume_above_measured_percent": 9.6}, {"method": "vdW-DF3-opt2", "program": "VASP 6.6.1", "values": {"formation energy": -0.537}, "volume_above_measured_percent": -0.3}], "meta-GGAs": [{"method": "LAK", "program": "VASP 6.6.1", "values": {"formation energy": -0.354}, "volume_above_measured_percent": 4.0}, {"method": "MS2", "program": "VASP 6.6.1", "values": {"formation energy": -0.523}, "volume_above_measured_percent": -1.7}, {"method": "OFR2", "program": "VASP 6.6.1", "notes": ["In our tests this functional took one or more elements, which it isn't run on, to energies that seem too low by over 0.1 eV per atom. A compound could do the same."], "values": {"formation energy": -0.506}, "volume_above_measured_percent": -1.3}, {"method": "r²SCAN", "program": "our DFT code", "values": {"formation energy": -0.495, "cohesive energy": 5.06}, "volume_above_measured_percent": -0.6, "vCPU_hours": 0.034, "longest_run": "Our DFT code, r²SCAN relaxation (4 atoms, 15×15×15 k-mesh, 4 steps): 7 s on 4 vCPUs (AMD EPYC)", "notes_on_the_results": {"notes": ["Its formation energy is from ferromagnetic fcc Ni (space group Fm-3m), ω-Zr (space group P6/mmm, lower in r²SCAN than its usual form) and grey Sn (space group Fd-3m)."]}}, {"method": "r²SCAN", "program": "VASP 6.6.1", "values": {"formation energy": -0.49, "cohesive energy": 5.03}, "volume_above_measured_percent": -0.6, "notes_on_the_results": {"notes": ["Its formation energy is from ferromagnetic fcc Ni (space group Fm-3m), ω-Zr (space group P6/mmm, lower in r²SCAN than its usual form) and grey Sn (space group Fd-3m)."]}}, {"method": "r²SCAN+D3", "program": "our DFT code", "values": {"formation energy": -0.529}, "volume_above_measured_percent": -2.1, "vCPU_hours": 0.03, "longest_run": "Our DFT code, r²SCAN+D3 relaxation (4 atoms, 15×15×15 k-mesh, 4 steps): 7 s on 4 vCPUs (AMD EPYC)"}, {"method": "r²SCAN+D4", "program": "our DFT code", "values": {"formation energy": -0.507}, "volume_above_measured_percent": -1.3, "vCPU_hours": 0.03, "longest_run": "Our DFT code, r²SCAN+D4 relaxation (4 atoms, 15×15×15 k-mesh, 4 steps): 7 s on 4 vCPUs (AMD EPYC)"}, {"method": "r²SCAN+rVV10", "program": "our DFT code", "values": {"formation energy": -0.522, "cohesive energy": 5.34}, "volume_above_measured_percent": -1.6, "vCPU_hours": 0.062, "longest_run": "Our DFT code, r²SCAN+rVV10 relaxation (4 atoms, 15×15×15 k-mesh, 4 steps): 8 s on 16 vCPUs (AMD EPYC)", "notes_on_the_results": {"notes": ["Its formation energy is from ferromagnetic fcc Ni (space group Fm-3m), ω-Zr (space group P6/mmm, lower in r²SCAN+rVV10 than its usual form) and grey Sn (space group Fd-3m)."]}}, {"method": "r²SCAN+rVV10, corrected for spin–orbit coupling", "program": "our DFT code", "structure_from": "r²SCAN+rVV10", "spin_orbit_shift_from": {"formation energy": "r²SCAN+rVV10+SOC in our DFT code"}, "values": {"formation energy": -0.521}, "vCPU_hours": 0.036, "longest_run": "Our DFT code, r²SCAN+rVV10+SOC single point with density of states (4 atoms, 13×13×13 k-mesh): 8 s on 16 vCPUs (AMD EPYC)", "notes_on_the_results": {"notes": ["Its formation energy is from ferromagnetic fcc Ni (space group Fm-3m), ω-Zr (space group P6/mmm, lower in r²SCAN+rVV10 than its usual form) and grey Sn (space group Fd-3m)."]}}, {"method": "r²SCAN, corrected for spin–orbit coupling", "program": "our DFT code", "structure_from": "r²SCAN", "spin_orbit_shift_from": {"formation energy": "r²SCAN+SOC in our DFT code"}, "values": {"formation energy": -0.494}, "vCPU_hours": 0.027, "longest_run": "Our DFT code, r²SCAN+SOC single point with density of states (4 atoms, 13×13×13 k-mesh): 6 s on 16 vCPUs (AMD EPYC)", "notes_on_the_results": {"notes": ["Its formation energy is from ferromagnetic fcc Ni (space group Fm-3m), ω-Zr (space group P6/mmm, lower in r²SCAN than its usual form) and grey Sn (space group Fd-3m)."]}}], "hybrid functionals": [{"method": "B3LYP", "program": "our DFT code", "values": {"formation energy": -0.507}, "volume_above_measured_percent": 2.9, "vCPU_hours": 1.6, "longest_run": "Our DFT code, B3LYP relaxation (4 atoms, 7×7×7 k-mesh, 5 steps): 2.1 min on 16 vCPUs (Intel Xeon)"}, {"method": "HSE06", "program": "our DFT code", "values": {"formation energy": -0.594}, "volume_above_measured_percent": -1.0, "vCPU_hours": 1.2, "longest_run": "Our DFT code, HSE06 relaxation (4 atoms, 7×7×7 k-mesh, 4 steps): 95 s on 16 vCPUs (AMD EPYC)", "notes_on_the_results": {"notes": ["Its formation energy is from fcc Ni (space group Fm-3m, antiferromagnetic in the lowest state that our search found in HSE06, unlike the real metal), hcp Zr (space group P6_3/mmc) and grey Sn (space group Fd-3m)."]}}, {"method": "HSE06+D3", "program": "our DFT code", "values": {"formation energy": -0.718}, "volume_above_measured_percent": -5.5, "vCPU_hours": 1.4, "longest_run": "Our DFT code, HSE06+D3 single point (4 atoms, 7×7×7 k-mesh, spin-polarised): 1.8 min on 16 vCPUs (AMD EPYC)"}, {"method": "HSEsol", "program": "our DFT code", "values": {"formation energy": -0.646}, "volume_above_measured_percent": -3.7, "vCPU_hours": 1.1, "longest_run": "Our DFT code, HSEsol single point (4 atoms, 7×7×7 k-mesh, spin-polarised): 82 s on 16 vCPUs (AMD EPYC)"}, {"method": "PBE0", "program": "our DFT code", "values": {"formation energy": -0.604}, "volume_above_measured_percent": -1.1, "vCPU_hours": 1.5, "longest_run": "Our DFT code, PBE0 single point (4 atoms, 7×7×7 k-mesh, spin-polarised): 2.1 min on 16 vCPUs (Intel Xeon)", "notes_on_the_results": {"notes": ["Its formation energy is from fcc Ni (space group Fm-3m, antiferromagnetic in the lowest state that our search found in PBE0, unlike the real metal), hcp Zr (space group P6_3/mmc) and grey Sn (space group Fd-3m)."]}}, {"method": "r²SCAN0", "program": "our DFT code", "values": {"formation energy": -0.508}, "volume_above_measured_percent": -2.3, "vCPU_hours": 1.8, "longest_run": "Our DFT code, r²SCAN0 relaxation (4 atoms, 7×7×7 k-mesh, 6 steps): 3.2 min on 16 vCPUs (AMD EPYC)", "notes_on_the_results": {"notes": ["Its formation energy is from fcc Ni (space group Fm-3m, antiferromagnetic in the lowest state that our search found in r²SCAN0, unlike the real metal), ω-Zr (space group P6/mmm; r²SCAN0 puts this form 18 meV per atom lower than hcp Zr) and grey Sn (space group Fd-3m)."]}}, {"method": "r²SCANh", "program": "our DFT code", "values": {"formation energy": -0.536}, "volume_above_measured_percent": -1.3, "vCPU_hours": 1.1, "longest_run": "Our DFT code, r²SCANh relaxation (4 atoms, 7×7×7 k-mesh, 4 steps): 1.7 min on 16 vCPUs (AMD EPYC)"}, {"method": "HSE06, corrected for spin–orbit coupling", "program": "our DFT code", "structure_from": "HSE06", "spin_orbit_shift_from": {"formation energy": "r²SCAN+SOC in our DFT code"}, "values": {"formation energy": -0.594}, "vCPU_hours": 0.022, "longest_run": "Our DFT code, r²SCAN+SOC single point with density of states (4 atoms, 13×13×13 k-mesh): 5 s on 16 vCPUs (AMD EPYC)", "notes_on_the_results": {"notes": ["Its formation energy is from fcc Ni (space group Fm-3m, antiferromagnetic in the lowest state that our search found in HSE06, unlike the real metal), hcp Zr (space group P6_3/mmc) and grey Sn (space group Fd-3m)."]}}]}, "without_a_value": [{"methods": ["AM05 in VASP"], "why": "It ran, and gave no value of this that we count. Its report says: Elemental Zr couldn't be calculated in AM05, so there is no formation energy."}, {"methods": ["PBE+U in our DFT code"], "why": "Our set-up doesn't run it: PBE+U's Hubbard U and elements' energies were fitted to oxides, and don't hold in an alloy."}, {"methods": ["SCAN in VASP"], "why": "Our set-up doesn't run it."}, {"methods": ["revTPSS in VASP"], "why": "Our set-up doesn't run it."}]}